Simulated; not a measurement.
{"formula": "Fe3P", "space_group": "I-4", "property": "a calculation that gave no result", "of": {"calculation": "a search for hops corrected by DFT", "settings": {"ion": "Fe", "by": "interstitial", "directions": 1}}, "method": {"name": "a search for hops corrected by DFT, for the crystal as relaxed in r²SCAN", "program": "UPET 0.3.1, and the DFT code"}, "notes": ["The remaining notes are on the crystal's structure and ground state.", "r²SCAN can give a metal moments that are too large, or that the real one lacks, and can choose the wrong order."], "structure": {"cell": {"a": 9.115, "c": 4.377}, "sites": [["Fe", "8g", 0.0121, 0.1422, 0.2465], ["Fe", "8g", 0.0855, 0.5991, 0.0123], ["Fe", "8g", 0.1859, 0.7121, 0.4904], ["P", "8g", 0.0252, 0.2086, 0.7445]], "relaxed_in": "r²SCAN", "starting_structure": "a calculated one from the Materials Project"}, "ground_state": {"method": "r²SCAN", "program": "dft", "energy_above_hull_meV_per_atom": 0, "magnetic_order": "ferromagnetic"}, "notes_on_the_results": {"notes": ["No barrier is given for interstitial Fe, since DFT didn't settle the saddle in 10 steps from the learned potential's structure. The search ran in the learned potential PET-OMat, in a supercell of 48 atoms that repeats every 9.1 Å, with the crystal's lattice held. The interstitial is neutral, since the crystal is a metal. As the potential relaxes it, without DFT, the interstitial can rest in several forms. Form A is at (0.25, 0.18, 0.00), with 3 P at 2.26 to 2.34 Å and 6 Fe at 2.13 to 2.47 Å. Form B, which is 0.11 eV higher, is a pair of Fe atoms 2.07 Å apart that share one Fe2 site. Form C, which is 0.16 eV higher, is spread out, with 3 Fe atoms off their sites in place of 2, whose sites span 2.39 Å. Form D, which is 0.55 eV higher, is at (0.16, 0.10, 0.00), with 2 P at 2.10 to 2.13 Å and 4 Fe at 2.12 to 2.34 Å. In r²SCAN, with the potential's correction for the cell's size, form A is the lowest, and form B is 0.10 eV higher. Energies are counted from the interstitial's lowest form, and the potential's values, with the same correction for the cell's size, are in brackets. Those values, all of the potential's other figures below and the lengths of the hops come from structures that the potential relaxed and DFT didn't. The interstitial's hops calculated in r²SCAN are one from form A to form B, of 1.10 Å, with its saddle at 0.12 eV (0.17); one from form A to form B, in which 3 atoms move together, by 1.94, 1.32 and 0.98 Å, at 0.19 eV (0.38); one from form A to form B, in which 3 atoms move together, by 1.66, 1.58 and 0.98 Å, at 0.41 eV (0.23). DFT's steps broke off before they had settled the saddle at 0.41 eV, so that energy is only the last step's, and is no result. The potential's own energies, on structures that it relaxed and DFT didn't, give 0.38 eV. DFT has no energy for the saddle that limits the path, so none of its figures counts as a value. For such a defect a potential can be much farther from DFT than for a simple ion in a salt. In the supercell the potential has 0.37 eV for the saddle that limits its own easiest path, and on the same structures, with no atom moved, a second potential, MACE-MPA-0, has 0.27 eV."]}, "run_times": {"this_calculation": ["The learned potential PET-OMat, relaxations and nudged elastic bands for an interstitial's hops, then single points of the smaller cell in MACE-MPA-0 (49 atoms, at least 29 paths, minima and saddles relaxed again with 289 atoms): 72 min on 16 vCPUs (AMD EPYC).", "The learned potential PET-OMat, finite-difference Hessian to precondition DFT's steps, 5 runs (49 atoms): 22 to 26 s each on 4 vCPUs, summing to 2.0 min.", "r²SCAN single point, 41 runs (49 atoms, 5×5×5 k-mesh, spin-polarised): 2.6 to 18 min each on 16 vCPUs, summing to 4.1 h.", "Together these used 86 vCPU-hours."]}}